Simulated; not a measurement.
{"formula": "ZrTi2Fe4As4", "space_group": "Pm", "property": "magnetic ground state among collinear orders", "method": {"name": "r²SCAN", "program": "dft", "known_error": "On metals of V to Ni other than oxides and halides in our tests, it told rightly whether a magnet has a net moment or is an antiferromagnet in 82 of 96, made strong magnets' net moments 14% too large on average, and gave moments to 13 of 22 that have no magnetic order. Its competing phases and elements may have used any of our builds. Put on one zero, their energies agreed within 0.13 meV per atom in nine of ten, but about one magnetic run in fifty ended in another state."}, "notes": ["The moments are spins alone, and a site's is that within a sphere whose radius is about 0.4 of its atom's shortest bond.", "A label such as Ti1 counts that element's sites, in the structure's order.", "r²SCAN puts the magnetic metals Cr, Fe and Co too low in energy beside many of their compounds, so one that has been made can seem unstable, most of all where that element is among its competing phases.", "Plain r²SCAN's moments in the antiferromagnetic metals that we tested were about right where the measured ones are large, but 1 to 2 μB too high where those are about 2 μB or less. Plain r²SCAN also gives moments, small or large, to many metals that have no magnetic order."], "caution": "Some of these results are doubtful; see the notes after them.", "values": {"magnetic_order": "antiferromagnetic", "kind_of_order_is_decided_in_this_method": true, "net_moment_μB_per_formula_unit": 0.0, "site_moments_μB": {"Ti1": [0.35, -0.35], "Ti2": [0.3, -0.3], "Fe1": [2.62, -2.62], "Fe2": [2.55, -2.55], "Fe3": [2.61, -2.61], "Fe4": [2.52, -2.52]}, "list_of_orders": [{"order": "the ground state's order (spins opposed in none of the Fe2–Fe3 pairs at 2.44 Å, none of the Fe1–Fe2 pairs at 4.31 Å, all of the Fe3–Fe4 pairs at 4.34 Å and none of the Fe1–Fe2 pairs at 4.37 Å)", "energy_meV_per_magnetic_atom": -18.0}, {"order": "spins opposed in none of the Fe2–Fe3 pairs at 2.44 Å, all of the Fe1–Fe2 pairs at 4.31 Å, all of the Fe3–Fe4 pairs at 4.34 Å and all of the Fe1–Fe2 pairs at 4.37 Å", "energy_meV_per_magnetic_atom": -0.5}, {"order": "parallel spins", "energy_meV_per_magnetic_atom": 0}, {"order": "spins opposed in all of the Fe2–Fe3 pairs at 2.44 Å, none of the Fe1–Fe2 pairs at 4.31 Å, all of the Fe3–Fe4 pairs at 4.34 Å and none of the Fe1–Fe2 pairs at 4.37 Å", "energy_meV_per_magnetic_atom": 173}]}, "structure": {"cell": {"a": 6.356, "b": 3.627, "c": 7.518, "beta": 90.51}, "sites": [["Zr", "1a", 0, 0, 0], ["Ti", "1b", 0.1037, 0.5, 0.3475], ["Ti", "1b", 0.5935, 0.5, 0.497], ["Fe", "1a", 0.4148, 0, 0.2296], ["Fe", "1a", 0.9223, 0, 0.6243], ["Fe", "1b", 0.16, 0.5, 0.727], ["Fe", "1b", 0.6773, 0.5, 0.1223], ["As", "1a", 0.308, 0, 0.5488], ["As", "1a", 0.8006, 0, 0.32], ["As", "1b", 0.314, 0.5, 0.0294], ["As", "1b", 0.7636, 0.5, 0.8029]], "relaxed_in": "r²SCAN", "starting_structure": "a calculated one from the Open Quantum Materials Database"}, "ground_state": {"method": "r²SCAN", "program": "dft", "energy_above_hull_meV_per_atom": 65}, "notes_on_the_results": {"notes": ["By their coarse meshes of k-points, the list's energies can be several meV off.", "Spins are parallel out to 3.63 Å, and opposed in all of the Fe3–Fe4 pairs at 4.29 Å and in none of the Fe1–Fe2 pairs at 4.33 Å.", "This is the lowest state found from 38 collinear starts. The list's distances and energies, per Fe, are from rougher runs with fewer k-points, on the structure relaxed from parallel spins. With the two compared states relaxed and with the full k-points, this state lies 25 meV per Fe below parallel spins. The list leaves out further states, from +14.4 up."]}}